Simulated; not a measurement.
{"formula": "LaCoB3O7", "space_group": "Cmme", "property": "orbital make-up of the electronic states", "method": {"name": "r²SCAN+U (U = 2.3 eV on Co), with Löwdin's projections of the states", "program": "our DFT code", "known_error": "In our tests on eleven compounds of Cr to Ni, VASP's U, which acts on other orbitals than our DFT code's, gave the d states 1 to 9 points more of the valence edge, in one made the lowest empty state another band's, and moved the d states' centre up by up to 0.4 eV and the anion's p down by up to 0.6 in the five where those were compared, while another choice of orbitals often changes a share by 10 to 60% of itself."}, "notes": ["Our DFT code projects the states on free atoms' orbitals, made orthogonal by Löwdin's method, and our own script averages over energy, so counts and shares are approximate.", "A shell's centre is the mean energy of the middle 80% of its filled states, over all its element's atoms, and its marks are the means around their 10% and 90% points. Its count includes its share of the bonds, so a formally empty shell has one too.", "What a shell has below the lowest energy that is counted, as in the 2s bands of N, O and F, is left out, so its count can be short.", "Energies are from the valence-band top, and states are counted down to −12 eV. A shell may have gaps between its marks, so its centre is a mean and needn't be a level. Weight in a distant band can pull a mark far out, and the centre too.", "The U lowers the filled states of the shell that it acts on and raises the empty ones, so these figures depend on its size.", "The shares of the highest filled and the lowest empty state are means over any states that are degenerate with them. Those within 0.3 eV can differ, since a flatter band nearby can outweigh that state.", "The rest of the states lies in shells that aren't named, such as most elements' outer s, or in no orbital, as between the atoms. Most metals' empty p shells aren't projected on, so their neighbours' counts and shares take in part of that weight.", "The d shell of La is wide enough to take in part of the neighbours' states, so its weight in the filled states can be too high.", "The f shell of La is empty in the free atom, so its count is mixed in from other states, and its weight in the filled states depends much on the projection.", "r²SCAN puts the empty f levels of La too low, so their share of the lowest empty states can be too high.", "The remaining notes are on the crystal's structure and ground state.", "In our tests on oxides, the gap in r²SCAN with a U missed measured ones by 0.5 eV on average, and was about as often too wide as too narrow.", "r²SCAN+U can choose the wrong magnetic order, or give one to a crystal that really has none."], "caution": "The crystal's structure or ground state is in some doubt; see the notes after the results.", "values": {"filled_shells": {"La 5d": {"electrons_per_atom": 1.0, "centre_eV": -4.18, "lower_mark_eV": -7.1, "upper_mark_eV": -2.1}, "La 4f": {"electrons_per_atom": 0.2, "centre_eV": -3.03, "lower_mark_eV": -6.3, "upper_mark_eV": -1.5}, "Co 3d": {"electrons_per_atom": 7.2, "centre_eV": -2.45, "lower_mark_eV": -5.4, "upper_mark_eV": -0.4}, "B 2p": {"electrons_per_atom": 1.0, "centre_eV": -6.61, "lower_mark_eV": -9.1, "upper_mark_eV": -4.2}, "O 2p": {"electrons_per_atom": 4.9, "centre_eV": -4.3, "lower_mark_eV": -8.0, "upper_mark_eV": -1.7}}, "shares_within_0.3_eV_of_the_valence_band_top_percent": {"O 2p": 54, "Co 3d": 41, "B 2p": 1, "La 5d": 1, "the rest": 3}, "shares_within_0.3_eV_of_the_conduction_band_bottom_percent": {"Co 3d": 71, "La 5d": 13, "La 4f": 10, "O 2p": 3, "B 2p": 1, "the rest": 2}, "shares_of_the_highest_filled_state_percent": {"Co 3d": 50, "O 2p": 46, "the rest": 2}, "shares_of_the_lowest_empty_state_percent": {"Co 3d": 59, "La 5d": 29, "La 4f": 5, "O 2p": 4, "B 2p": 1, "the rest": 2}}, "structure": {"cell": {"a": 8.038, "b": 11.854, "c": 4.652}, "sites": [["La", "4e", 0.25, 0.25, 0], ["Co", "4c", 0, 0, 0], ["B", "4b", 0.25, 0, 0.5], ["B", "8m", 0, 0.1352, 0.4601], ["O", "4g", 0, 0.25, 0.3262], ["O", "8m", 0, 0.14, 0.7624], ["O", "16o", 0.1476, 0.0764, 0.321]], "relaxed_in": "r²SCAN+U (U = 2.3 eV on Co)", "starting_structure": "a guess, made by putting other elements into another crystal's structure, and relaxing or resizing it with learned potentials"}, "ground_state": {"method": "r²SCAN+U", "program": "our DFT code", "energy_above_hull_meV_per_atom": 0, "magnetic_order": "antiferromagnetic"}, "notes_on_the_results": {"notes": ["The remaining notes are on the crystal's structure and ground state.", "The electrons with a U may settle in several states, and this is the lowest that a search found in this cell."]}, "run_times": {"this_property": ["Our DFT code, r²SCAN+U single point with density of states (48 atoms, 4×4×4 k-mesh, 9×9×9 k-mesh for the density of states, spin-polarised): 2.9 min on 16 vCPUs (AMD EPYC)."]}}